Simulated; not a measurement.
{"formula": "LaCu6P2", "space_group": "P4/mmm", "property": "relaxed structure and formation energy", "method": {"name": "r²SCAN", "program": "dft", "known_error": "On compounds other than oxides and halides in our tests, it missed measured formation enthalpies by 0.06 eV per atom and volumes by 1.6% on average. Its competing phases and elements may have used any of our builds. Put on one zero, their energies agreed within 0.13 meV per atom in nine of ten, but about one magnetic run in fifty ended in another state."}, "notes": ["A learned potential took the relaxation's first steps, and DFT finished it. No distortion of lower symmetry was looked for, except any that an order of spins or orbitals brings, so the crystal may be unstable against one.", "The hull is built from a list of measured and predicted phases of these elements, in the same method. Most of those were relaxed by a learned potential and then loosely by DFT, which in a few left the potential's cell as it was.", "In our tests the cohesive energies of 22 transition metals missed by 0.4 eV per atom on average, and a compound carries its elements' errors in proportion.", "The states at the Fermi level are averaged over about 0.1 eV.", "A label such as Cu1 counts that element's sites, in the structure's order.", "The formation energy is relative to double hcp La, fcc Cu and black P (measured enthalpies usually start from red P or else from white P, which lies higher).", "Our list of phases has no other structure of this formula, so none was compared."], "values": {"formation_energy_eV_per_atom": -0.442, "energy_above_hull_meV_per_atom": 28, "cohesive_energy_eV_per_atom": 4.23, "band_gap_eV": 0.0, "states_at_fermi_level_per_eV_per_atom": 0.37, "unenhanced_sommerfeld_coefficient_mJ_per_K2_per_mol_of_atoms": 0.87, "density_g_per_cm3": 7.34, "volume_Å3_per_atom": 14.63, "magnetic_order": "none", "dimensions_of_bonding": 3, "is_polar": false, "nearest_neighbours_Å": {"Cu–P": 2.3, "Cu–Cu": 2.51, "La–P": 3.16}, "neighbours": {"La": "8 P at 3.16 Å, 8 Cu at 3.37 Å and 4 La at 3.91 Å [distorted LaP₈ cube]", "Cu1": "12 Cu (8 at 2.51 and 4 at 2.76 Å) [cuboctahedron]", "Cu2": "12 Cu (8 at 2.51 and 4 at 2.76 Å) and 2 P at 2.78 Å", "Cu3": "2 P at 2.30 Å, 8 Cu (4 at 2.51 and 4 at 2.76 Å) and 2 La at 3.37 Å [1 more Cu at 3.14 Å]", "P": "5 Cu (4 at 2.30 and 1 at 2.78 Å) and 4 La at 3.16 Å"}, "lowest_mixture_of_other_formulas": [{"formula": "LaCu4P2", "space_group": "Pnnm", "share_of_atoms": 0.778, "formation_energy_eV_per_atom": -0.604, "structure_is_from": "the Materials Project"}, {"formula": "Cu", "share_of_atoms": 0.222}], "energy_above_that_mixture_meV_per_atom": 28}, "structure": {"cell": {"a": 3.907, "c": 8.626}, "sites": [["La", "1a", 0, 0, 0], ["Cu", "1b", 0, 0, 0.5], ["Cu", "1d", 0.5, 0.5, 0.5], ["Cu", "4i", 0, 0.5, 0.3179], ["P", "2h", 0.5, 0.5, 0.1772]], "relaxed_in": "r²SCAN", "before_relaxation": {"source": "a calculated one from the Alexandria database", "space_group": "P4/mmm", "cell": {"a": 3.873, "c": 8.889}, "sites": [["La", "1a", 0, 0, 0], ["Cu", "1b", 0, 0, 0.5], ["Cu", "1d", 0.5, 0.5, 0.5], ["Cu", "4i", 0, 0.5, 0.311], ["P", "2h", 0.5, 0.5, 0.1639]]}}, "notes_on_the_results": {"notes": ["Through its 8 P, La shares faces with 4 La, and edges with 4 La. That count leaves out Cu.", "The relaxed crystal is itself among the listed phases, one from Alexandria.", "No lower state came from starting with parallel spins."]}, "run_times": {"relaxation_and_ground_state": ["The learned potential PET-MAD, first guess at the structure, which DFT may not use (9 atoms): 11 s on 4 vCPUs (Intel Xeon).", "r²SCAN single point, 5 runs (9 atoms): from 6 s (72 k-points, spin-polarised) to 16 s (648 k-points) on 4 vCPUs (AMD EPYC), summing to 51 s.", "r²SCAN relaxation (9 atoms, 294 k-points, 9 steps): 26 s on 4 vCPUs (AMD EPYC).", "r²SCAN relaxation (9 atoms, 648 k-points, 5 steps): 14 s on 16 vCPUs (AMD EPYC).", "r²SCAN single point with band energies (9 atoms, 384 k-points, bands at 164 k-points): 14 s on 16 vCPUs (AMD EPYC).", "Together these used 13 vCPU-minutes."]}}